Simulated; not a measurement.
{"formula": "Sn3N4", "space_group": "Fd-3m", "property": "the thermal expansion, the Grüneisen parameter, and the volume and bulk modulus when warm", "method": {"name": "quasi-harmonic phonons, starting from the crystal as relaxed in r²SCAN", "program": "The DFT code; the learned potential PET-OMAD; the learned potential PET-MAD; the learned potential PET-OMat", "settings": {"functional": "r2SCAN", "axes": false}, "run_in": "r²SCAN", "by_quantity": ["bulk modulus: r²SCAN, Reuss's bound at 300 K", "Grüneisen parameter, linear thermal expansion: r²SCAN, quasi-harmonic to first order, at 300 K", "heat capacity: r²SCAN, quasi-harmonic to first order, at constant pressure, with the electrons' part, if any, at 300 K", "mean linear thermal expansion: r²SCAN, quasi-harmonic to first order"], "in_general": "Phonons at a few wavevectors are calculated with the crystal pulled and pushed, after relaxing it in the chosen functional. Grüneisen's relation gives the expansion, at the volume of 0 K. Further anharmonicity and magnetic disorder are left out. For 50 simple crystals at 300 K, PBEsol and r²SCAN were typically 5–10% off measurement, and one time in ten a quarter off (Adachi, 2009; Corruccini and Gniewek, 1961; others). The DFT code gives the forces and stresses. Our own scripts take the compliance and the phonons by finite differences, and sum over the modes. Learned potentials, on structures that they relaxed, usually guide the choice of wavevectors and swelling.", "caveats": ["Learned potentials only chose its wavevectors and screened its stability.", "This first-order formula was chosen here over the full quasi-harmonic one because it matched measured expansions better, and this crystal may have been among those compared."]}, "caution": "Some of these results are doubtful; see the notes after them.", "values": {"mean_linear_thermal_expansion_at_300_K_by_r²SCAN_in_10⁻⁶/K": 5.1, "mean_linear_thermal_expansion_from_300_to_1000_K_by_r²SCAN_in_10⁻⁶/K": 6.5, "mean_Grüneisen_parameter_at_300_K_by_r²SCAN": 1.21, "thermal_pressure_coefficient_at_300_K_by_r²SCAN_in_MPa/K": 2.78, "Reuss_bulk_modulus_at_300_K_by_r²SCAN_in_GPa": "180.7 (and 187.5 at 0 K without vibrations)", "heat_capacity_at_constant_pressure_at_300_K_by_r²SCAN_in_J/(K·mol_of_atoms)": 18.5, "volume_at_300_K_with_vibrations_by_r²SCAN_in_Å³_per_atom": "13.3 (and 13.18 without them)", "mean_linear_thermal_expansion_at_300_K_in_the_full_quasi-harmonic_approximation_by_r²SCAN_in_10⁻⁶/K": 5.2, "share_of_the_positive_part_of_the_expansion_at_300_K_that_modes_with_a_negative_Grüneisen_parameter_cancel_by_r²SCAN_in_%": 0}, "structure": {"origin_choice": 2, "cell": {"a": 9.037}, "sites": [["Sn", "8a", 0.125, 0.125, 0.125], ["Sn", "16d", 0.5, 0.5, 0.5], ["N", "32e", 0.259, 0.259, 0.259]], "relaxed_in": "r²SCAN", "starting_structure": "a calculated one from the Materials Project"}, "notes_on_the_results": {"notes": ["Thermal expansion, quasi-harmonic to first order, in the DFT code with r²SCAN. The phonons are frozen waves at one special wavevector, in a supercell of 28 atoms, with the crystal pulled and pushed by up to 0.8%. The wavevectors were chosen by the learned potentials PET-OMAD and PET-MAD, which give 6.3 and 5.2 × 10⁻⁶/K for the mean coefficient, on structures that the potentials relaxed and DFT didn't. In our tests such a set typically missed a denser one's mean coefficient by 1%, and one time in ten by 4%.", "At 300 K the mean linear coefficient is 5.1 × 10⁻⁶/K. The mean coefficient is 1.6 at 100 K, 3.7 at 200 K, 5.9 at 400 K, 6.3 at 500 K, 6.7 at 700 K, 7.0 at 1000 K and 7.1 at 1300 K, and averages 6.5 from 300 to 1000 K. The modes and the stiffness are kept as at 0 K, so a real crystal's coefficient usually rises further when hot.", "At 300 K the coefficient is the mean Grüneisen parameter, 1.21, times the heat capacity, 2.30 J/(K cm³), over three times the bulk modulus, 182.5 GPa by Reuss's bound, all at the volume that zero-point motion gives at 0 K. The first two multiply to the thermal pressure coefficient, by which the pressure rises at fixed volume: 2.78 MPa/K. The full quasi-harmonic approximation, which lets the crystal soften as it swells and here, as a simplification, takes each frequency as a straight line in the strain, gives 5.2 × 10⁻⁶/K, and in insulators tends to overshoot.", "The lowest third of the modes, at 153 cm⁻¹ on average and with 95% of their kinetic energy on Sn, have a Grüneisen parameter of 0.96, and add 1.8 × 10⁻⁶/K to the mean coefficient. For the middle third (70% on N, and so perhaps on both sides of a gap in the spectrum) those are 1.29 and 1.8, and for the highest (606 cm⁻¹, 97% on N) 1.54 and 1.5. In our test, a finer set of wavevectors typically moved such a parameter by under 0.1, but by up to 0.4, and a frequency by up to 6%. No mode at these wavevectors has a negative Grüneisen parameter.", "Zero-point motion changes the static crystal's volume by +0.66%, and warming to 300 K by a further +0.23%, which makes 13.30 Å³ per atom. That takes the bulk modulus from the static crystal's 187.5 GPa to 180.7. The heat capacity at 300 K is 18.4 J/(K·mol of atoms) at constant volume, and 18.5 at constant pressure.", "The calculated modes' frequencies follow, in cm⁻¹ at the volume of 0 K, with each one's Grüneisen parameter under an even pressure in brackets. At X: 2 × 106 (0.48), 2 × 115 (0.35), 2 × 152 (1.16), 2 × 154 (1.06), 2 × 157 (1.04), 2 × 190 (1.64), 2 × 200 (1.07), 2 × 230 (1.54), 2 × 262 (1.21), 2 × 409 (1.14), 2 × 433 (1.31), 2 × 457 (1.35), 2 × 466 (1.22), 2 × 511 (1.23), 2 × 528 (1.20), 2 × 558 (1.16), 2 × 567 (1.11), 2 × 592 (2.01), 2 × 598 (2.03), 2 × 676 (1.78), 2 × 724 (1.63).", "In DFT the crystal is stable at the wavevectors that were calculated, near the volume that zero-point motion gives it, and hasn't been tested elsewhere. It is stable throughout the zone in the learned potentials PET-OMAD, PET-MAD and PET-OMat, on structures that the potentials relaxed and DFT didn't. Left out are defects, melting and other changes of phase, and any anharmonicity beyond the modes' shift with strain."], "on_the_method": {"caveats": ["The wavevectors were chosen by the learned potentials PET-OMAD and PET-MAD, which give 6.3 and 5.2 × 10⁻⁶/K for the mean coefficient, on structures that the potentials relaxed and DFT didn't. In our tests such a set typically missed a denser one's mean coefficient by 1%, and one time in ten by 4%.", "For the middle third (70% on N, and so perhaps on both sides of a gap in the spectrum) those are 1.29 and 1.8, and for the highest (606 cm⁻¹, 97% on N) 1.54 and 1.5. In our test, a finer set of wavevectors typically moved such a parameter by under 0.1, but by up to 0.4, and a frequency by up to 6%."]}}, "run_times": {"this_calculation": ["The learned potential PET-OMAD, relaxation, and quasi-harmonic phonons in supercells (14-atom unit cell): 56 s on 4 vCPUs (Intel Xeon).", "The learned potential PET-MAD, relaxation, and quasi-harmonic phonons in supercells (14-atom unit cell): 56 s on 4 vCPUs (Intel Xeon).", "The learned potential PET-OMat, relaxation, and quasi-harmonic phonons in supercells (14-atom unit cell): 56 s on 4 vCPUs (Intel Xeon).", "r²SCAN single point, 8 runs (14 atoms, 7×7×7 k-mesh): 5 to 6 s each on 4 vCPUs (AMD EPYC), summing to 41 s.", "r²SCAN single point, 8 runs (28 atoms, 150 k-points): 28 to 52 s each on 16 vCPUs (AMD EPYC), summing to 5.9 min.", "Together these used 1.8 vCPU-hours."]}}